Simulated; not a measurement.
{"material": "amorphous Ta₅₃La₄₇ oxide", "family": "amorphous high-κ oxides", "design": {"base": "Ta", "second": "La", "second_percent": 47, "third": null, "third_percent": 0, "fourth": null, "fourth_percent": 0, "nitrogen": 0}, "nominal_atomic_percent": {"La": 15.51, "O": 67.0, "Ta": 17.49}, "method": "One cell of this glass, which learned potentials quenched from the melt and DFT then relaxed. One cell's values scatter about the glass's. Springs kept the hot anions from pairing. So fast a quench leaves more disorder than a real glass has, and the composition may really crystallise or unmix. VASP then calculated the cells in r²SCAN+rVV10 at one k-point, without spin. A cell counts as relaxed if no force is over 0.15 eV/Å. A learned potential proposes how the ions follow a strain or a field, and directions in which it slides are pinned. That can leave one cell's modulus a fifth too high. The moduli are Voigt's averages, an upper bound. Neighbours are counted within 1.32 times the cation's usual distance to its three nearest anions, and their means are over the cations. The mean bond length averages each kind of bond's median. The formation energy is from the elements' crystals and molecules, whose runs had their own cutoff and k-meshes, with no correction. The electrons' responses are plain r²SCAN's. The spectrum is of independent electrons on a finer mesh, with the empty bands raised by HSE06's shift. Tauc's line is fitted where α is 30,000 to 200,000 per cm, and no gap is given where it ends well below the cells' lowest transitions. The index is at 633 nm, from ε∞ in a finite field, with that spectrum's dispersion.", "check_against_measurements": {"summary": "Against measurements on dense films and bulk glasses of oxides and oxynitrides, this method's mean error, and its root-mean-square error in a change, were: density 1% low and 5% (45 cases); Young's modulus 18% low and 21% (29 cases); index 1% high and 3% (34 cases); dielectric constant κ 3% low and 37% (76 cases); Tauc gap 13% low and 23% (31 cases, and 1 with no value). Over amorphous materials of all sorts, they were 1% high and 2% for 50 bond lengths, and 1% high and 13% for 53 coordination numbers. No formation energy or thermal conductivity was compared.", "properties": {"density": {"bar": "met", "least_change_taken_as_resolved": "12%"}, "Young's modulus": {"bar": "missed, with an error in a change of 21% (23% among films), against a bar of 11% and 64% for predicting no change", "least_change_taken_as_resolved": "26%"}, "refractive index": {"bar": "missed, with an error in a change of 4.1% among films, against a bar of 3.5% and 19% for predicting no change", "least_change_taken_as_resolved": "7%"}, "dielectric constant κ": {"bar": "missed, with an error in a change of 37% (45% among films), against a bar of 15% and 90% for predicting no change", "least_change_taken_as_resolved": "57%"}, "Tauc gap": {"bar": "missed, with an error in a change of 23%, against a bar of 9% and 39% for predicting no change", "least_change_taken_as_resolved": "26%"}, "mean bond length": {"bar": "missed, with an error in a change of 2.7% among films, against a bar of 2% and 22% for predicting no change", "least_change_taken_as_resolved": "4%"}, "mean coordination number": {"bar": "missed, with an error in a change of 13% (15% among films), against a bar of 10% and 69% for predicting no change", "least_change_taken_as_resolved": "17%"}}}, "known_limit": "In the comparison with measurements, five of nine films with much La or Zr had a calculated κ of 1.6 to 1.8 times the measured one, though two of LaLuO₃ had a third too little. So a rise in κ that comes from adding either may not be real.", "atoms_in_the_cell": {"La": 16, "O": 69, "Ta": 18}, "density_g_per_cm3": 7.274, "youngs_modulus_gpa": 81.481, "mean_coordination": 6.588, "mean_bond_length_angstrom": 2.268, "formation_energy_ev_per_atom": -3.417, "bulk_modulus_gpa": 80.595, "shear_modulus_gpa": 30.597, "failures": [], "structure_from_the_learned_potential": {"cubic_cell_side_angstrom": 11.56, "positions_angstrom": {"La": [[4.241, 2.074, 2.818], [1.401, 2.829, 7.485], [3.423, 8.383, 3.838], [9.693, 3.478, 10.077], [7.002, 9.117, 8.155], [8.241, 1.352, 7.361], [3.359, 5.576, 1.753], [0.785, 2.663, 1.739], [6.561, 5.42, 4.017], [8.656, 2.133, 2.194], [3.899, 8.921, 11.02], [4.31, 11.365, 7.571], [7.77, 10.571, 4.82], [9.735, 5.677, 1.371], [11.236, 10.585, 7.6], [10.437, 6.084, 7.312]], "O": [[7.804, 4.432, 2.171], [0.075, 10.905, 5.255], [7.326, 7.007, 6.871], [6.084, 6.391, 9.356], [0.439, 4.419, 5.806], [4.333, 8.736, 8.419], [10.624, 2.242, 6.683], [2.616, 3.617, 2.499], [4.869, 6.739, 3.447], [11.062, 10.345, 1.442], [6.901, 11.398, 9.041], [0.244, 1.151, 0.059], [0.942, 0.57, 3.266], [2.545, 7.831, 1.387], [2.029, 10.19, 0.446], [4.776, 4.082, 11.106], [3.139, 7.286, 6.101], [5.432, 3.967, 8.348], [5.926, 6.334, 0.63], [9.272, 4.871, 5.646], [10.177, 3.485, 0.749], [1.401, 5.011, 0.041], [0.084, 7.078, 5.398], [10.173, 1.002, 9.131], [2.372, 7.226, 9.776], [2.738, 4.481, 9.185], [6.042, 10.205, 6.406], [7.909, 5.05, 11.136], [4.501, 9.671, 1.864], [3.509, 10.977, 9.962], [6.62, 11.15, 0.284], [8.915, 0.933, 11.513], [1.727, 0.476, 6.954], [3.175, 4.386, 6.172], [8.52, 2.249, 4.953], [10.868, 6.197, 10.024], [0.136, 4.168, 8.929], [6.286, 4.675, 6.262], [5.156, 1.609, 10.109], [8.853, 10.702, 6.91], [9.476, 0.213, 3.298], [8.857, 7.556, 0.183], [5.266, 4.232, 2.178], [7.772, 2.331, 9.461], [3.735, 2.258, 7.686], [1.742, 9.328, 7.579], [6.245, 0.311, 3.108], [2.446, 1.998, 9.856], [0.881, 9.168, 3.28], [2.151, 6.168, 3.886], [10.682, 8.321, 8.312], [5.243, 3.279, 4.542], [2.902, 1.75, 4.838], [0.104, 8.321, 11.223], [0.638, 11.049, 9.839], [9.352, 6.621, 3.558], [6.781, 2.435, 0.573], [9.91, 9.302, 4.118], [2.815, 1.206, 0.915], [1.366, 6.283, 7.629], [7.229, 9.283, 2.897], [10.626, 3.18, 3.382], [8.561, 4.755, 8.296], [5.943, 1.612, 6.633], [9.666, 9.954, 10.237], [3.215, 10.501, 5.081], [11.443, 7.202, 2.075], [8.418, 7.413, 9.303], [6.295, 8.716, 10.723]], "Ta": [[2.717, 7.878, 7.893], [10.829, 7.675, 3.828], [1.895, 0.212, 5.079], [4.962, 3.206, 6.384], [4.122, 3.163, 9.557], [1.903, 5.69, 5.656], [1.255, 5.543, 9.86], [7.145, 7.077, 10.898], [0.93, 8.866, 1.245], [6.91, 1.013, 10.518], [10.473, 0.086, 10.716], [10.066, 3.286, 5.192], [6.928, 5.52, 7.894], [6.172, 10.424, 1.944], [11.062, 10.818, 3.326], [2.145, 0.395, 10.901], [6.423, 4.312, 0.67], [10.106, 8.061, 10.093]]}}, "structure_relaxed_by_dft": {"cubic_cell_side_angstrom": 11.455, "positions_angstrom": {"La": [[4.241, 2.048, 2.715], [1.36, 2.83, 7.444], [3.431, 8.353, 3.936], [9.598, 3.433, 9.967], [7.179, 9.033, 7.958], [8.101, 1.414, 7.409], [3.328, 5.569, 1.781], [0.796, 2.744, 1.671], [6.625, 5.517, 4.008], [8.481, 2.128, 2.259], [4.029, 8.98, 10.815], [4.388, 11.232, 7.489], [7.874, 10.664, 4.757], [9.639, 5.631, 1.323], [11.137, 10.54, 7.584], [10.141, 6.04, 7.204]], "O": [[7.727, 4.42, 2.143], [0.194, 10.826, 5.194], [7.46, 6.816, 6.684], [5.989, 6.26, 9.142], [0.292, 4.376, 5.754], [4.306, 8.689, 8.322], [10.489, 2.194, 6.724], [2.606, 3.582, 2.615], [4.858, 6.75, 3.416], [11.063, 10.263, 1.351], [6.741, 11.251, 8.953], [0.188, 1.152, 0.101], [1.167, 0.63, 3.277], [2.714, 7.84, 1.316], [2.128, 10.148, 0.422], [4.719, 4.055, 10.966], [3.098, 7.162, 6.084], [5.433, 3.773, 8.181], [5.846, 6.313, 0.552], [9.006, 4.738, 5.468], [10.035, 3.435, 0.738], [1.438, 4.915, 0.079], [0.025, 7.031, 5.39], [9.967, 0.996, 9.215], [2.392, 7.166, 9.73], [2.741, 4.475, 9.043], [6.138, 10.062, 6.241], [7.813, 4.953, 10.991], [4.291, 10.087, 2.458], [3.417, 10.923, 9.766], [6.028, 10.853, 0.23], [8.613, 0.646, 0.111], [1.665, 0.526, 6.95], [3.026, 4.297, 6.035], [8.493, 2.027, 4.914], [10.77, 6.088, 10.032], [0.128, 4.11, 8.895], [5.8, 4.845, 6.112], [5.021, 1.546, 10.069], [8.821, 10.635, 6.905], [9.596, 0.289, 3.163], [8.758, 7.503, 0.12], [5.196, 4.254, 2.167], [7.619, 2.245, 9.547], [3.67, 2.179, 7.619], [1.677, 9.24, 7.551], [6.49, 0.53, 3.017], [2.332, 2.038, 9.739], [0.971, 9.076, 3.202], [2.032, 6.188, 3.847], [10.498, 8.233, 8.177], [5.442, 3.123, 4.404], [3.231, 1.727, 5.033], [0.19, 8.264, 11.035], [0.565, 10.925, 9.813], [9.269, 6.631, 3.493], [6.574, 2.34, 0.661], [9.921, 9.291, 4.013], [2.774, 1.288, 0.864], [1.278, 6.225, 7.597], [7.099, 9.25, 2.958], [10.556, 3.134, 3.37], [8.371, 4.446, 8.065], [5.901, 1.572, 6.553], [9.521, 9.812, 10.11], [3.235, 10.374, 5.281], [11.408, 7.133, 1.989], [8.416, 7.116, 9.136], [6.346, 8.612, 10.363]], "Ta": [[2.68, 7.805, 7.861], [10.793, 7.632, 3.753], [2.001, 0.258, 5.119], [4.793, 3.094, 6.159], [4.074, 3.089, 9.408], [1.785, 5.665, 5.618], [1.265, 5.486, 9.782], [7.079, 6.941, 10.679], [1.042, 8.772, 1.169], [6.745, 0.883, 10.517], [10.295, 0.017, 10.77], [9.976, 3.204, 5.166], [6.785, 5.371, 7.694], [6.035, 10.446, 2.078], [11.148, 10.772, 3.255], [2.075, 0.42, 10.778], [6.31, 4.251, 0.645], [10.029, 7.945, 10.002]]}}, "run_times": ["melt and quench on the learned potential PET-MAD-S 1.6 (with VASP's single points, to correct its pressure), 6 runs (97 to 103 atoms): 5,415 to 10,249 s each on 4 vCPUs (AMD EPYC, Intel Xeon).", "r²SCAN+rVV10 relaxation in VASP, 6 runs (97 to 103 atoms): 1,253 to 5,724 s each on 16 vCPUs (AMD EPYC, Intel Xeon).", "r²SCAN response to a field in VASP, 4 runs (97 to 103 atoms): 2,781 to 4,690 s each on 16 vCPUs (AMD EPYC).", "r²SCAN+rVV10 force constants in VASP, 4 runs (97 to 103 atoms): 1,028 to 1,327 s each on 16 vCPUs (AMD EPYC).", "r²SCAN+rVV10 elastic constants in VASP, 6 runs (97 to 103 atoms): 1,438 to 5,231 s each on 16 vCPUs (AMD EPYC, Intel Xeon).", "HSE06 levels in VASP, 4 runs (97 to 103 atoms): 390 to 708 s each on 16 vCPUs (AMD EPYC, Intel Xeon).", "r²SCAN optical spectrum in VASP, 4 runs (97 to 103 atoms): 1,143 to 1,573 s each on 16 vCPUs (AMD EPYC).", "r²SCAN response to a field in VASP (again, by damped steps, as the Born charges had missed their sum rule) (103 atoms): 4,617 s on 16 vCPUs (AMD EPYC)."]}